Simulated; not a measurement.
{"formula": "MnGeP2", "space_group": "I-42d", "property": "the band gap in the modified Becke–Johnson potential, a semilocal stand-in for a hybrid", "method": {"name": "the mBJ potential, starting from the crystal as relaxed in r²SCAN", "program": "VASP 6.6.1", "run_in": "mBJ", "in_general": "Tran and Blaha's potential (2009) is made for gaps. It is self-consistent on the ground state's structure and magnetic order, without spin–orbit coupling. In our tests against measured gaps, it erred by 0.2 eV without bias for 29 common s–p semiconductors, where r²SCAN was 0.55 too low. mBJ averaged 0.7 too low for wide-gap insulators, 0.4 for empty d shells and 1.3 for copper(I). Open d shells can be far off. VASP gives the potential and its levels, and our own scripts find the band edges.", "caveats": ["The authors of mBJ fitted its two parameters to the measured band gaps of 23 solids, and this crystal may have been among them."]}, "structure": {"cell": {"a": 5.578, "c": 10.585}, "sites": [["Mn", "4a", 0, 0, 0], ["Ge", "4b", 0, 0, 0.5], ["P", "8d", 0.2631, 0.25, 0.125]], "relaxed_in": "r²SCAN", "starting_structure": "a calculated one from the Alexandria database"}, "values": {"band_gap_in_mBJ_in_eV": 1.2, "excess_of_the_least_direct_gap_over_the_band_gap_in_mBJ_in_eV": 0.12}, "notes_on_the_results": {"notes": ["Band gap in mBJ, by VASP, on the structure and in the magnetic order that r²SCAN gave: 1.20 eV, indirect, from a point near k = (0.26, 0.08, 1) to the zone-boundary point k = (0, 0, 1). The least direct gap is 1.32 eV, at a point near k = (0.16, 0.02, 1). Here k is in the reciprocal axes of the conventional cell.", "The potential's strength c, which follows from the cell's mean of |∇ρ|/ρ, is 1.20. Becke and Johnson's own potential has c = 1.", "Band gap in r²SCAN itself, by our DFT code in the ground state: 1.11 eV, indirect, from Γ to the zone-boundary point k = (0, 0, 1).", "Moments within atomic spheres in mBJ: Mn 3.83 μB (r²SCAN has 3.91)."]}, "run_times": {"this_calculation": ["VASP, mBJ ground state and band-edge search, including its r²SCAN start (8 atoms, 75 k-points, spin-polarised): 4.6 min on 16 vCPUs (Intel Xeon)."]}}